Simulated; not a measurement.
{"formula": "CaV2O4", "space_group": "P2_1/m", "property": "magnetic ground state among collinear orders", "method": {"name": "r²SCAN+U (U = 1 eV on V)", "program": "dft", "known_error": "On oxides and halides with a U in our tests, it told rightly whether a magnet has a net moment or is an antiferromagnet in 158 of 184, missed measured ordered moments by 0.3 μB on average, and gave an order to 10 of 11 that really have none. Its competing phases and elements may have used one too. Put on one zero, their energies agreed within 0.13 meV per atom in nine of ten, but about one magnetic run in fifty ended in another state."}, "notes": ["The moments are spins alone, and a site's is that within a sphere whose radius is about 0.4 of its atom's shortest bond.", "A label such as V3 counts that element's sites, in the structure's order.", "In our tests on oxides, the gap in r²SCAN with a U missed measured ones by 0.5 eV on average, and was about as often too wide as too narrow."], "caution": "Some of these results are doubtful; see the notes after them.", "values": {"magnetic_order": "antiferromagnetic", "kind_of_order_is_decided_in_this_method": true, "net_moment_μB_per_formula_unit": 0.0, "site_moments_μB": {"V3": [1.48, -1.48], "V1": [1.47, -1.47], "V2": [1.45, -1.45]}, "list_of_orders": [{"order": "the ground state's order (spins opposed in none of the V2–V3 pairs at 2.90 Å, all of the V1–V2 pairs at 2.97 Å, all of the V3–V3 pairs at 5.27 Å and all of the V1–V1 pairs at 5.52 Å)", "energy_meV_per_magnetic_atom": -44}, {"order": "spins opposed in none of the V2–V3 pairs at 2.90 Å, all of the V1–V2 pairs at 2.97 Å, none of the V3–V3 pairs at 5.27 Å and none of the V1–V1 pairs at 5.52 Å", "energy_meV_per_magnetic_atom": -43}, {"order": "spins opposed in all of the V2–V3 pairs at 2.90 Å, none of the V1–V2 pairs at 2.97 Å, all of the V3–V3 pairs at 5.27 Å and all of the V1–V1 pairs at 5.52 Å", "energy_meV_per_magnetic_atom": -40}, {"order": "parallel spins", "energy_meV_per_magnetic_atom": 0}]}, "structure": {"cell": {"a": 5.117, "b": 11.111, "c": 5.898, "beta": 90.62}, "sites": [["Ca", "2e", 0.1586, 0.25, 0.2589], ["Ca", "2e", 0.5309, 0.25, 0.762], ["V", "2a", 0, 0, 0], ["V", "2c", 0, 0, 0.5], ["V", "4f", 0.4886, 0.5103, 0.7502], ["O", "4f", 0.1557, 0.5995, 0.749], ["O", "4f", 0.18, 0.588, 0.2505], ["O", "4f", 0.3372, 0.104, 0.5133], ["O", "4f", 0.3372, 0.1048, 0.0053]], "relaxed_in": "r²SCAN+U (U = 1 eV on V)", "starting_structure": "a calculated one from the Materials Project"}, "ground_state": {"method": "r²SCAN+U", "program": "dft", "energy_above_hull_meV_per_atom": 23}, "notes_on_the_results": {"notes": ["By their coarse meshes of k-points, the list's energies can be several meV off.", "The crystal's relaxation began in space group P2_1 with 28 atoms in the primitive cell, and ended within 0.03 Å of the higher symmetry of space group P2_1/m.", "The crystal lies 23 meV per atom above another structure of this formula, one from the Materials Project in space group P2_1/c.", "Spins are parallel out to 2.89 Å, and opposed in all of the V1–V3 pairs at 2.92 Å and in all of the V1–V2 pairs at 2.95 Å.", "This is the lowest state found from 58 collinear starts. The list's distances and energies, per V, are from rougher runs with fewer k-points, on the structure relaxed from parallel spins. With the two compared states relaxed and with the full k-points, this state lies 56 meV per V below parallel spins. The list leaves out further states, from −39 up.", "The electrons with a U may settle in several states, and this is the lowest that a search found in this cell."]}}